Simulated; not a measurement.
{"formula": "PaN", "space_group": "Fm-3m", "property": "band gap", "method": {"name": "HSE06, without phonons or spin–orbit coupling", "program": "dft", "known_error": "In our tests HSE06 closed several narrow gaps, of up to 0.3 eV, and an optical one of 0.75 eV. A zero can also be false where the real crystal has a lower symmetry."}, "notes": ["The calculation keeps the crystal's symmetry, so it could miss a gap that needs orbitals or charges to order, or atoms to pair.", "The remaining notes are on the crystal's structure and ground state.", "Few compounds of Pa have been made, so a missing competing phase is likelier than usual.", "DFT can miss strong correlation in the 5f bands of protactinium, so the real states at the Fermi level may be quite different."], "values": {"band_gap_eV": 0.0, "band_gap_with_spin_orbit_eV": null}, "structure": {"cell": {"a": 4.945}, "sites": [["Pa", "4a", 0, 0, 0], ["N", "4b", 0.5, 0.5, 0.5]], "relaxed_in": "r²SCAN", "starting_structure": "a calculated one from the Materials Project"}, "ground_state": {"method": "r²SCAN", "program": "dft", "energy_above_hull_meV_per_atom": 0, "band_gap_eV": 0.0, "band_gap_with_spin_orbit_eV": 0.0, "magnetic_order": "none"}, "notes_on_the_results": {"notes": ["HSE06 with spin–orbit coupling wasn't run, since so plain a metal would have no gap with it either."]}, "run_times": {"this_property": ["HSE06 single point with band energies (2 atoms, 8×8×8 k-mesh, bands at 3 k-points): 13 s on 16 vCPUs (AMD EPYC).", "HSE06 single point (2 atoms, 8×8×8 k-mesh): 6 s on 16 vCPUs (AMD EPYC).", "Together these used 5.1 vCPU-minutes."]}}